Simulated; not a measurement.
{"formula": "InZrTe2", "space_group": "R3m", "property": "plasma frequency and Fermi velocity", "method": {"name": "r²SCAN+rVV10", "program": "Our DFT code and BoltzTraP2 26.3.1", "known_error": "In our tests on 28 metals, its plasma frequencies missed the measured ones by 13% in the median and were mostly too high, most of all in the magnets Fe and FeSn, at 1.7 and 2.6 times the measured."}, "notes": ["BoltzTraP2 interpolated the bands from 264 irreducible k-points. The sums over the Fermi surface are at 300 K, without spin–orbit coupling. The plasma frequency is Drude's, unscreened. All electrons are taken to have one mean free path λ, which isn't calculated. Correlations that make electrons heavier are left out."], "values": {"plasma_frequency_eV": 3.1, "rms_fermi_velocity_1e5_m_per_s": 4.23, "resistivity_times_mean_free_path_1e-16_ohm_m2": 23.7, "lowest_plasma_frequency_eV": 2.19, "highest_plasma_frequency_eV": 3.46, "resistivity_times_mean_free_path_along_best_axis_1e-16_ohm_m2": 19.4, "resistivity_times_mean_free_path_along_worst_axis_1e-16_ohm_m2": 42.7}, "structure": {"cell": {"a": 3.944, "c": 25.97}, "sites": [["In", "3a", 0, 0, 0], ["Zr", "3a", 0, 0, 0.1638], ["Te", "3a", 0, 0, 0.567], ["Te", "3a", 0, 0, 0.7598]], "relaxed_in": "r²SCAN+rVV10", "starting_structure": "a calculated one from the Alexandria database"}, "ground_state": {"method": "r²SCAN+rVV10", "program": "our DFT code", "energy_above_hull_meV_per_atom": 72, "magnetic_order": "none"}, "repeats": [{"of": "a sum over the Fermi surface", "report": ["Fermi surface at 300 K, on the structure that our DFT code relaxed, by BoltzTraP2 on VASP's bands in r²SCAN+rVV10 without spin–orbit coupling.", "The plasma frequency is 3.46 eV in the ab plane and 2.20 along c, with a root mean square of 3.10. The root-mean-square velocity is 4.23 × 10⁵ m/s. On its own k-mesh and at 300 K, this sum has 0.60 states per eV and atom at the Fermi level.", "With one mean free path for all electrons, the resistivity times that path is 19.4 × 10⁻¹⁶ Ω m² in the ab plane and 42.5 along c, with a harmonic mean of 23.7.", "Each run chooses its own uniform k-mesh, which here has 2,646 points, so part of any difference from another run may be the mesh's."], "run_times": {"this_calculation": ["BoltzTraP2, band interpolation and Boltzmann transport, 2 runs (4 atoms, 6 bands): 4 s (80 irreducible k-points) and 4 s (264 irreducible k-points) on 4 vCPUs (Intel Xeon)."]}}], "notes_on_the_results": {"notes": ["The plasma frequency is 3.46 eV in the ab plane and 2.19 along c, with a root mean square of 3.10. On their own k-mesh, these sums have 0.60 states per eV and atom at the Fermi level.", "The resistivity times λ is 19.4 × 10⁻¹⁶ Ω m² in the ab plane and 42.7 along c, with a harmonic mean of 23.7."]}, "run_times": {"this_property": ["Our DFT code, r²SCAN+rVV10 single point with band energies, 2 runs (4 atoms, 400 k-points): 18 s (bands at 80 k-points) and 46 s (bands at 264 k-points) on 4 vCPUs (Intel Xeon).", "Our DFT code, r²SCAN+rVV10 single point with band energies (4 atoms, 400 k-points, bands at 320 k-points): 15 s on 16 vCPUs (Intel Xeon).", "BoltzTraP2, band interpolation and Boltzmann transport, 2 runs (4 atoms, 6 bands): 3 s (264 irreducible k-points) and 4 s (80 irreducible k-points) on 4 vCPUs (Intel Xeon).", "Together these used 8.7 vCPU-minutes."]}}